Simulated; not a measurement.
{"formula": "LaNi5Zn7", "space_group": "Imm2", "property": "optical response and colour of a metal", "method": {"name": "r²SCAN", "program": "dft", "known_error": "In our tests on 21 metals, its reflectance near 633 nm missed the measured one by 4 percentage points in the median, but by 19 to 28 in copper, TiN and AuAl₂, and in an earlier test by 38 in VN."}, "notes": ["The spectrum is that of independent particles, without local fields or spin–orbit coupling. The free electrons' damping isn't calculated, but taken as 0.1 eV. The transitions between bands are smeared by 0.1 eV, and their lifetimes, which would smooth peaks and dips, are left out.", "A reflectance is a flat surface's at normal incidence, and the colour is that of its mirror reflection in daylight. They and ε are means over polarisations. The film is free-standing and has that mean ε, and the sunlight is AM1.5G. The sphere is far smaller than the wavelength, and a value for a range is a mean over photon energy.", "r²SCAN misplaces the f levels of La, so the transitions from or to them are unreliable.", "The lowest plasmon is taken as the first energy at which ε₁ rises through zero with an ε₂ under 2, or under 5 if that zero is sharp. The strongest peak of energy loss can lie far higher. Over 8 eV ε₁ often grazes zero, so the plasmon can be many eV wide, and another zero could have counted. Its energy hasn't been tested against measurement."], "values": {"unscreened_plasma_energy_of_free_electrons_eV": 3.75, "least_unscreened_plasma_energy_over_polarisations_eV": 2.44, "polarisation_of_plasmon_and_onset": "along c", "lowest_plasmon_eV": 13.19, "interband_onset_eV": null, "reflectance_percent": {"450 nm": 55, "550 nm": 59, "633 nm": 61, "650 nm": 61}, "permittivity_at_633_nm": {"ε1": -6.2, "ε2": 20}, "interband_ε2": {"0.5 eV": 115, "0.75 eV": 62, "1 eV": 43, "1.25 eV": 29, "1.5 eV": 23, "2 eV": 20, "3 eV": 13, "5 eV": 6.2}, "plasmonic_quality_−ε1/ε2_at_633_nm": 0.31, "colour_CIELAB": {"L*": 81, "a*": 1, "b*": 4, "C*": 4}, "sunlight_absorbed_by_an_opaque_piece_percent": 34, "daylight_through_a_10_nm_film_percent": 24, "width_of_hyperbolic_range_eV": 0.0, "absorption_of_a_small_sphere_in_water_um2_per_um3": {"400 to 700 nm": 17, "700 to 1350 nm": 4.3}, "mean_interband_ε2_from_800_to_2500_nm": 48}, "structure": {"cell": {"a": 4.965, "b": 8.571, "c": 8.485}, "sites": [["La", "2a", 0, 0, 0], ["Ni", "2b", 0, 0.5, 0.2851], ["Ni", "8e", 0.2486, 0.2508, 0.765], ["Zn", "2a", 0, 0, 0.3548], ["Zn", "2a", 0, 0, 0.6599], ["Zn", "2b", 0, 0.5, 0.7474], ["Zn", "4d", 0, 0.2772, 0.5116], ["Zn", "4d", 0, 0.3514, 0.0265]], "relaxed_in": "r²SCAN", "starting_structure": "a calculated one from the Alexandria database"}, "ground_state": {"method": "r²SCAN", "program": "dft", "energy_above_hull_meV_per_atom": 43, "magnetic_order": "none"}, "notes_on_the_results": {"notes": ["The free electrons' plasma energy is 3.75 eV (2.4 along a, 3.5 along b and 4.9 along c). The plasmon is given for light polarised along c, where the crystal conducts best. With the transitions between bands, the lowest plasmon lies at 13.19 eV, where that polarisation's ε₁ rises through zero and ε₂, with the free electrons' part, is 1.1.", "For light polarised along c, the ε₂ of the transitions between bands is already over 1 at 0.3 eV, the lowest energy that is looked at, so no onset is given. A clear window, in which it stays under 1 just above the plasmon, is looked for only where the plasmon lies under 5 eV.", "At 633 nm, depending on the polarisation, it reflects 59% along a, 61% along b and 62% along c, a contrast of 3 points.", "The absorption of a small sphere of it in water has no strong, clear peak between 0.5 and 5 eV, but rises to 86 μm² per μm³ by 5 eV. The sphere's plasmon needs ε₁ near −3.5 and a small ε₂.", "From 0.81 eV to 0.96 eV, ε₁ is negative for one polarisation and positive for another, and that is the widest of several such stretches. But to count as hyperbolic it has to be larger in size than ε₂ in both, and no such range is 0.05 eV wide. Within that stretch it comes nearest at 0.88 eV, where ε is 2.7 + 48i along a, −37 + 62i along b and −64 + 43i along c."]}, "run_times": {"this_property": ["r²SCAN single point with independent-particle optics (13 atoms, 320 k-points, 80-point k-mesh for the optics, 188 bands, k·p interpolation between the k-points): 3.2 min on 4 vCPUs (AMD EPYC)."]}}